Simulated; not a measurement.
{"formula": "YNi2SbO6", "space_group": "R3", "property": "band gap", "method": {"name": "HSE06, without phonons or spin–orbit coupling, but for the values that name the coupling", "program": "dft", "known_error": "In our tests on 44 magnetic insulators of 3d metals, HSE06 missed the measured gap, mostly an edge of absorption, by 0.7 eV on average, and was usually too wide."}, "notes": ["The least direct gap is taken within one spin.", "HSE06's band edges were sought on its k-mesh, at points where the ground state's bands lie at or near their edges, and where its own levels pointed to a narrower gap. So a place that symmetry doesn't fix is usually taken from those bands, and is only rough.", "Excitations within a partly filled d shell can absorb light far below this gap.", "That is with the moments along c, and is only an estimate, since a magnet's band edges may be other states in the two methods.", "Coordinates of k are in the reciprocal axes of the conventional cell.", "The remaining notes are on the crystal's structure and ground state.", "r²SCAN+U can choose the wrong magnetic order, or give one to a crystal that really has none."], "values": {"band_gap_eV": 4.22, "gap_type": "between opposite spins", "valence_top_at": "near k = (0.54, −0.17, 0.62)", "conduction_bottom_at": "Γ", "least_direct_gap_eV": 4.32, "least_direct_gap_at": "Γ", "band_gap_with_spin_orbit_eV": 4.22, "sizes_of_the_largest_moments_within_atomic_spheres_μB": {"Ni": 1.7}}, "structure": {"cell": {"a": 5.279, "c": 14.329}, "sites": [["Y", "3a", 0, 0, 0], ["Ni", "3a", 0, 0, 0.2065], ["Ni", "3a", 0, 0, 0.7131], ["Sb", "3a", 0, 0, 0.5122], ["O", "9b", 0.0075, 0.3516, 0.7807], ["O", "9b", 0.0625, 0.6958, 0.2723]], "relaxed_in": "r²SCAN+U (U = 2.4 eV on Ni)", "starting_structure": "a calculated one from the Alexandria database"}, "ground_state": {"method": "r²SCAN+U", "program": "dft", "energy_above_hull_meV_per_atom": 39, "band_gap_eV": 3.23, "band_gap_with_spin_orbit_eV": 3.23, "magnetic_order": "ferrimagnetic"}, "notes_on_the_results": {"notes": ["The valence top is in the spin of the positive moments, and the conduction bottom in the other.", "Spin–orbit coupling doesn't change the gap in r²SCAN+U on this structure, and so is taken not to change HSE06's.", "The remaining notes are on the crystal's structure and ground state.", "Its opposed Ni moments are equal, as in an antiferromagnet, and it counts as ferrimagnetic only because no symmetry relates their sites."]}, "run_times": {"this_property": ["HSE06 single point with band energies (10 atoms, 4×4×4 k-mesh, bands at 3 k-points, spin-polarised): 44 s on 16 vCPUs (AMD EPYC)."]}}